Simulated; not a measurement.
{"formula": "Li2Mg2(SO4)3", "space_group": "Pbcn", "property": "point defect", "of": {"defect": "C on O's site", "site": ["O", "8d", 0.1819, 0.1671, 0.7432]}, "method": {"name": "HSE06 supercell at one k-point, with the atoms held where r²SCAN left them after a search in PBEsol, and corrected for its size", "program": "VASP 6.6.1, with our DFT code for the band gap and the permittivities, and pydefect 0.10.1 for the correction", "known_error": "Only two deep acceptors' levels were checked, which were 0.06 and 0.13 eV deeper than measured; it binds localised holes less deeply than our study in r²SCAN, by up to 2 eV in the widest gaps."}, "notes": ["Only the nearest neighbours are listed, so longer bonds may be left out.", "The remaining notes are on the crystal's structure and ground state.", "The gap in r²SCAN is typically 20 to 30% too narrow, by our tests."], "caution": "Some of these results are doubtful; see the notes after them.", "structure": {"cell": {"a": 12.143, "b": 8.56, "c": 8.707}, "sites": [["Li", "8d", 0.1808, 0.2146, 0.2233], ["Mg", "8d", 0.1106, 0.2542, 0.5417], ["S", "4c", 0, 0.4528, 0.25], ["S", "8d", 0.1484, 0.1049, 0.8953], ["O", "8d", 0.0353, 0.1483, 0.9305], ["O", "8d", 0.0629, 0.4535, 0.6412], ["O", "8d", 0.0786, 0.3491, 0.332], ["O", "8d", 0.16, 0.0672, 0.3925], ["O", "8d", 0.1819, 0.1671, 0.7432], ["O", "8d", 0.2226, 0.1697, 0.015]], "relaxed_in": "r²SCAN", "starting_structure": "a measured one from the Crystallography Open Database"}, "values": {"host_band_gap_eV": 7.77, "stable_charges": [1, 0, -1, -2], "transition_levels": [{"charges": "+1/0", "above_valence_band_eV": 3.5, "below_conduction_band_eV": 4.27}, {"charges": "0/-1", "above_valence_band_eV": 5.11, "below_conduction_band_eV": 2.66}, {"charges": "-1/-2", "above_valence_band_eV": 5.56, "below_conduction_band_eV": 2.2}]}, "ground_state": {"method": "r²SCAN", "program": "our DFT code", "energy_above_hull_meV_per_atom": 0, "magnetic_order": "none"}, "notes_on_the_results": {"notes": ["Charges from +2 to −2 were calculated, in a supercell of 76 atoms whose images lie 8.6 Å apart. There, at one mean-value k-point, away from Γ, VASP relaxed 21 defect structures with PBEsol, and then, with r²SCAN, the best at each charge that the defect held. A relaxation stops, often at its first step in the second functional, once it is predicted to gain under 4 meV more in the first or 8 meV in the second, and that gain is counted. One that runs out of steps may have up to 50 meV left. The size correction (after Kumagai and Oba) uses a static permittivity of 5.2 to 5.5 by axis. Of three sites it is on the one that is lowest at a charge of −2, by 0.09 and 0.28 eV in PBEsol. Its other charges were started only there, and on another site its levels may differ. Of the six sites that O has, only three were calculated.", "VASP then ran HSE06 on four of the defect's structures and on the perfect cell, with the atoms held. Those are the states that were stable in r²SCAN or might become so, and the hybrid hasn't tested any other charge. The valence-band top is the perfect cell's highest level, moved by r²SCAN's step from its k-point to the true top, and the gap of 7.8 eV is HSE06's by our DFT code.", "As the Fermi level rises through the gap, the defect's charge goes from +1 to 0, then −1, then −2. (+1/0) lies 3.50 eV above the valence-band top and 4.27 eV below the conduction-band bottom. (0/−1) lies 5.11 eV above the valence-band top and 2.66 eV below the conduction-band bottom. (−1/−2) lies 5.56 eV above the valence-band top and 2.20 eV below the conduction-band bottom.", "Counting from the valence-band top, the study from r²SCAN's energies, in the same gap, has (+1/0) at 3.56 eV; (0/−1) unsettled at 4.58 eV; (−1/−2) at 6.06 eV. That study's energy at a charge of −1 isn't plain r²SCAN's, whose self-interaction tends to spread a carrier. The trapped hole's energy is taken from its orbital, as calculated in the same structure without that carrier.", "At a charge of −2, it has 1 S at 1.53 Å, 1 Mg at 2.05 Å and 1 Li at 2.06 Å, where O had 1 S at 1.48 Å, 1 Li at 1.96 Å and 1 Mg at 2.09 Å, and lies 0.5 Å off the site, and one Li atom has moved 0.9 Å towards the defect's site. At a charge of −1, with one unpaired electron and 72% of the atoms' spin on one C, it has 1 S at 1.57 Å, 1 Li at 2.09 Å and 1 Mg at 2.09 Å, where O had 1 S at 1.48 Å, 1 Li at 1.96 Å and 1 Mg at 2.09 Å, and lies 0.3 Å off the site. At a charge of 0, it has 1 O at 1.21 Å and 1 Mg at 2.23 Å, where O had 1 S at 1.48 Å, 1 Li at 1.96 Å and 1 Mg at 2.09 Å (of which 1 Li is now 3.15 Å away and 1 S is now 2.03 Å away), and lies 0.6 Å off the site, and one S atom has moved 1.2 Å off its site. At a charge of +1, with one unpaired electron and 86% of the atoms' spin on one S and two O, it has 1 O at 1.14 Å, where O had 1 S at 1.48 Å, 1 Li at 1.96 Å and 1 Mg at 2.09 Å (of which 1 Li is now 3.39 Å away, 1 Mg is now 2.36 Å away and 1 S is now 2.51 Å away), and lies 0.9 Å off the site, and one Li atom has moved 1.6 Å towards the defect's site.", "At a charge of −1, HSE06 leaves a force of 1.4 eV/Å, net of any in the perfect cell, on an atom, so that state might gain up to some tenths of an eV by relaxing. With self-interaction taken out, the study in r²SCAN traps a hole 6.06 eV from the valence-band top, at a charge of −1. Methods can differ by half an eV or more on such a carrier, even on one structure.", "In the study in r²SCAN, the last electron at a charge of −2 is bound hardly more deeply, if at all, than one that traps itself in the perfect crystal, which gains 1.67 eV with its self-interaction avoided. So it may belong or pass to the host, and that charge may not be stable. HSE06 often makes so wide a gap too narrow, by a few tenths of an eV or, in the widest, by over 2 eV, so levels may lie further from one edge or both than is given, and one just inside the true gap may be missed."]}, "run_times": {"this_property": ["Our DFT code, r²SCAN single point (76 atoms, 18 k-points): 9 s on 16 vCPUs (AMD EPYC).", "Our DFT code, HSE06 single point (76 atoms, 8 k-points): 5.8 min on 32 vCPUs (Intel Xeon).", "Our DFT code, r²SCAN single point with band energies (76 atoms, 24 k-points, bands at 4 k-points): 12 s on 16 vCPUs (AMD EPYC).", "Our DFT code, r²SCAN DFPT Γ-point phonons, permittivity and Born charges with their ground state (76 atoms, 18 k-points, further k-points of its own for the field's response): 9.7 min on 16 vCPUs (Intel Xeon).", "pydefect, finite-size charge corrections, 29 runs: 2 to 6 s each on 4 vCPUs, summing to 77 s.", "Its runs, timed or not, include those on the perfect crystal, and the semilocal search for the defect's structures."]}}